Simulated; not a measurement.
{"formula": "Na2LiMn(CO3)(PO4)", "space_group": "P2_1/m", "property": "refractive index and optical absorption", "method": {"name": "r²SCAN+U by independent particles, moved to HSE06's gap, without excitons, local fields, phonons or spin–orbit coupling", "program": "dft", "known_error": "We have no test on magnets, and in our tests on 54 other crystals with direct gaps over 1.2 eV, it missed the refractive index measured below the gap by 3% on average."}, "notes": ["In a magnet one shift for all transitions is crude, and those within an ion's own shell, which colour many such crystals, are missing.", "The onsets share the error of HSE06's gap. We have no test on such salts of divalent manganese, and in our tests on ten ionic halides without moments, to which it gave 4 to 6 eV, HSE06 was 1.1 to 2.6 eV narrower than the measured band gap.", "The remaining notes are on the crystal's structure and ground state.", "In our tests on oxides of divalent Mn or Ni, the gap in r²SCAN with a U was mostly too narrow, by up to 1.8 eV.", "r²SCAN+U can choose the wrong magnetic order, or give one to a crystal that really has none."], "structure": {"cell": {"a": 5.16, "b": 6.767, "c": 8.788, "beta": 93.99}, "sites": [["Na", "4f", 0.2154, 0.0063, 0.2484], ["Li", "2e", 0.3773, 0.25, 0.8754], ["Mn", "2e", 0.7038, 0.25, 0.3628], ["C", "2e", 0.7306, 0.25, 0.0581], ["P", "2e", 0.2157, 0.25, 0.5918], ["O", "2e", 0.3195, 0.25, 0.4321], ["O", "2e", 0.4941, 0.25, 0.0993], ["O", "2e", 0.7679, 0.25, 0.9154], ["O", "2e", 0.9152, 0.25, 0.574], ["O", "2e", 0.9213, 0.25, 0.16], ["O", "4f", 0.3106, 0.0692, 0.6877]], "relaxed_in": "r²SCAN+U (U = 1.7 eV on Mn)", "starting_structure": "a calculated one from the Materials Project"}, "values": {"refractive_index_at_long_wavelengths": 1.57, "electronic_permittivity": 2.47, "refractive_index_at_589_nm": 1.59, "refractive_index_at_589_nm_by_polarisation": {"along b": 1.54, "at 9° from a": 1.6, "nearly perpendicular to the ab plane": 1.62}, "birefringence_at_long_wavelengths": 0.077, "birefringence_at_589_nm": 0.08, "abbe_number": 64, "onset_of_direct_absorption_at_1_per_μm_eV": 6.28, "onset_above_band_gap_eV": 1.05, "onset_of_direct_absorption_at_10_per_μm_eV": 7.49, "direct_absorption_at_589_nm_per_μm": 0, "efficiency_of_an_ideal_solar_cell_0.5_μm_thick_by_direct_absorption_percent": 0.0}, "ground_state": {"method": "r²SCAN+U", "program": "dft", "energy_above_hull_meV_per_atom": 30, "magnetic_order": "antiferromagnetic"}, "notes_on_the_results": {"notes": ["Every transition is moved up by 1.07 eV, which makes the least direct gap 5.26 eV, as in HSE06. The band gap in HSE06 is 5.22 eV, and without phonons nothing is absorbed between the two.", "The transition across r²SCAN+U's least direct gap is weak: its Kane energy 2|p|²/m is 0.02 eV, as a mean over polarisations. That is summed over the 2 transitions within about 0.03 eV of the lowest. The first transition at that point whose mean Kane energy is 1 eV or more lies 2.41 eV higher.", "Direct absorption that is under 1 per μm, but can still matter in a thick piece, begins at the least direct gap of 5.26 eV.", "Some polarisation reaches 1 per μm at 6.25 eV, and at 6.59 eV all of them do, a spread of 0.34 eV. The first polarisation lies at 14° from a and the last at 24° from c, 55° apart. In between, the strongest absorption falls back to 1.6 per μm, at 6.50 eV.", "Up to 12 eV, the mean ε₂, smoothed by 0.1 eV, has a peak of 2.9 at 9.1 eV.", "The remaining notes are on the crystal's structure and ground state.", "Another structure of this formula, one from the Materials Project in space group P1, lies 7 meV per atom below the crystal."]}, "run_times": {"this_property": ["HSE06 single point with band energies (52 atoms, 12 k-points, bands at 4 k-points, spin-polarised): 1.8 min on 32 vCPUs (Intel Xeon).", "r²SCAN+U single point with independent-particle optics (52 atoms, 72 k-points, 36-point k-mesh for the optics, 333 bands, k·p interpolation between the k-points, spin-polarised): 3.8 min on 16 vCPUs (Intel Xeon).", "r²SCAN+U single point with independent-particle optics (52 atoms, 72 k-points, 1 k-point for the optics, 104 empty bands, spin-polarised): 2.4 min on 16 vCPUs (Intel Xeon).", "Together these used 2.6 vCPU-hours."]}}